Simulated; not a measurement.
{"formula": "SrPt5Au7", "space_group": "Imm2", "property": "Bader charges", "method": {"name": "r²SCAN, with Bader's analysis of the density", "program": "our DFT code", "known_error": "In our tests on over 100 crystals, our DFT code's and VASP's mean charges of an element differed by 0.01 e in the median, and by about 0.3 e at most, in perchlorates, where our DFT code's match a calculation with all the electrons."}, "notes": ["Sites are numbered by element in the order of the structure's list, and are given only where an element's atoms differ by 0.05 e or more.", "A Bader charge is not an oxidation state: in a salt it's usually smaller, and in an alloy it also counts how the atoms share the space.", "Our own script averages the atoms' charges, and gives any maximum of the density on a bond between two like atoms of a non-metal or metalloid to those atoms.", "Electrons between the atoms, as in an electride, count as an atom's unless the density has a maximum there.", "The values leave out spin–orbit coupling."], "values": {"mean_charges_e": {"Sr": 1.51, "Pt": -0.2, "Au": -0.08}, "charges_of_unlike_sites_e": {"Au1": -0.03, "Au2": -0.03, "Au3": -0.13, "Au4": -0.13, "Au5": -0.03}, "mean_basin_volumes_Å3": {"Sr": 17.1, "Pt": 17.6, "Au": 19.1}}, "structure": {"cell": {"a": 5.491, "b": 9.327, "c": 9.311}, "sites": [["Sr", "2a", 0, 0, 0], ["Pt", "2b", 0, 0.5, 0.2627], ["Pt", "8e", 0.2501, 0.2478, 0.7525], ["Au", "2a", 0, 0, 0.3393], ["Au", "2a", 0, 0, 0.6662], ["Au", "2b", 0, 0.5, 0.7281], ["Au", "4d", 0, 0.2889, 0.5016], ["Au", "4d", 0, 0.343, 0.0013]], "relaxed_in": "r²SCAN", "starting_structure": "a calculated one from the Alexandria database"}, "ground_state": {"method": "r²SCAN", "program": "our DFT code", "energy_above_hull_meV_per_atom": 39, "magnetic_order": "none"}, "run_times": {"this_property": ["Our DFT code, r²SCAN single point with Bader charges (13 atoms, 360 k-points): 33 s on 16 vCPUs (Intel Xeon)."]}}